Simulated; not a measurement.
{"formula": "Cd2TeSe", "space_group": "R3m", "property": "spin–orbit splittings at the band edges", "method": {"name": "r²SCAN with spin–orbit coupling", "program": "dft", "known_error": "In our tests on 11 semiconductors with no atom heavier than tellurium, r²SCAN's split-off energies were typically 5% under the measured ones (in Carrier and Wei, arXiv:cond-mat/0403409), while its gaps are usually too narrow, and its spin splittings have had only one test against measurement (Sakano et al., arXiv:1205.3005)."}, "notes": ["The bands, and so the gap, were made self-consistent with spin–orbit coupling, with no atom moved.", "The remaining notes are on the crystal's structure and ground state.", "Without spin–orbit coupling, a narrow gap in r²SCAN+rVV10 of a compound of Sb, Te, Hg or Tl can be too wide as well as too narrow.", "With spin–orbit coupling a gap in r²SCAN+rVV10 is usually too narrow, so it needn't be nearer the real one than the gap without."], "caution": "Some of these results are doubtful; see the notes after them.", "values": {"r²SCAN_gap_without_the_coupling_eV": 0.67, "r²SCAN_gap_with_the_coupling_eV": 0.42, "valence_top_at": "Γ", "conduction_bottom_at": "Γ", "valence_spin_splitting_meV": 0, "valence_spin_splitting_coefficient_α_eV_Å": "under 0.05", "conduction_spin_splitting_meV": 0, "conduction_spin_splitting_coefficient_α_eV_Å": 0.29}, "structure": {"cell": {"a": 4.462, "c": 21.862}, "sites": [["Cd", "3a", 0, 0, 0], ["Cd", "3a", 0, 0, 0.4894], ["Te", "3a", 0, 0, 0.6184], ["Se", "3a", 0, 0, 0.1207]], "relaxed_in": "r²SCAN+rVV10", "starting_structure": "a calculated one from the Alexandria database"}, "ground_state": {"method": "r²SCAN+rVV10", "program": "dft", "energy_above_hull_meV_per_atom": 19, "magnetic_order": "none"}, "notes_on_the_results": {"notes": ["r²SCAN's gap with the coupling, 0.42 eV, is well under HSE06's with spin–orbit coupling, 0.77, which can make the spin splittings many times too large.", "Without the coupling, the valence edge at Γ has three levels within 312 meV. With it, the second pair of levels there lies 260 meV lower than the first, and the third 840 meV lower. The closest fit to one threefold level has a split-off energy of 659 meV. That doesn't count as a value, since levels so far apart may be unrelated, and fit by chance.", "Without the coupling, the conduction edge isn't a threefold level that lies clear of the other bands, so it gets no split-off energy.", "Spins at the valence edge: the band's two branches lie within 1 meV of each other. Near Γ they have no splitting that is linear in k, or one with a coefficient under 0.05 eV Å.", "Spins at the conduction edge: the band's two branches lie within 1 meV of each other. Near Γ they part by 2αk, with a linear coefficient α of 0.29 eV Å across [0 0 1] and next to nothing along it. The spins circle round the point at right angles to k, in Rashba's pattern. Their component along any one axis makes up at most 50% of their squared length, with each direction of k weighted by its splitting squared. By the same measure, Rashba's pattern makes up 100%."]}, "run_times": {"this_property": ["r²SCAN single point, 2 runs (4 atoms): 4 s (108 k-points) and 9 s (338 k-points) on 4 vCPUs (AMD EPYC).", "r²SCAN single point with band energies, 2 runs (4 atoms, 196 k-points): 7 s (bands at 3 k-points) and 12 s (bands at 98 k-points) on 4 vCPUs (AMD EPYC).", "r²SCAN+SOC single point with band energies (4 atoms, 108 k-points, with a search for the band edges over many further k-points): 11 s on 16 vCPUs (AMD EPYC).", "Together these used 5.1 vCPU-minutes."]}}